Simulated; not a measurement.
{"formula": "CuMg2AlSe4", "space_group": "I-42m", "property": "surface energy and band edges", "of": {"face": "(0 0 1)", "termination": "half a plane of Mg, with 2 Se at 1.54 Å beneath it as cut"}, "method": {"name": "r²SCAN on a slab, with HSE06 for the band edges that are marked so", "program": "dft", "known_error": "In our tests on ten faces, ionisation energies were on average 0.4 eV off in HSE06 and 0.8 in r²SCAN, and up to 1.1 and 1.7 too low (MgO), and seven faces' affinities 0.3 and 0.4 eV off on average, and up to 0.9 and 1.2; the surface energy is untested."}, "notes": ["The band edges are the crystal's own, and leave out the face's states in the gap.", "The cut leaves half of one plane on each side, and a face that ends in a whole plane can have very different values.", "The cut breaks 12.0 Mg–Se (2.56 Å) bonds per nm², for the two new faces together.", "The slab is bare and stoichiometric. A learned potential (PET-OMat) chose its cut and starting positions, from which r²SCAN relaxed it, with its middle held. A reconstruction may have been missed.", "The remaining notes are on the crystal's structure and ground state.", "r²SCAN puts Cu's and Ag's filled d levels too high, so such a compound's gap is typically 0.6 to 1.1 eV too narrow, and can close."], "caution": "Some of these results are doubtful; see the notes after them.", "values": {"surface_energy_J_per_m2": 0.76, "ionisation_energy_eV": 6.48, "electron_affinity_eV": 4.55, "ionisation_energy_hse06_eV": 7.22, "electron_affinity_hse06_eV": 4.5, "gap_at_face_eV": 1.49, "filled_surface_states_above_valence_top_eV": 0.44, "tensile_surface_stress_averaged_over_directions_N_per_m": -0.8, "outer_atoms_move_out_from_slab_middle_A": {"Mg": -2.13}}, "structure": {"cell": {"a": 5.767, "c": 11.493}, "sites": [["Cu", "2a", 0, 0, 0], ["Mg", "4d", 0, 0.5, 0.25], ["Al", "2b", 0, 0, 0.5], ["Se", "8i", 0.2457, 0.2457, 0.3844]], "relaxed_in": "r²SCAN", "starting_structure": "a calculated one from the Alexandria database", "slab": {"atoms": 32, "thickness_A": 23.0, "surface_cell": {"a": 5.77, "b": 5.77, "gamma": 90.0}}}, "ground_state": {"method": "r²SCAN", "program": "dft", "energy_above_hull_meV_per_atom": 18, "magnetic_order": "none"}, "notes_on_the_results": {"notes": ["Relaxing moves Mg atoms by up to 2.1 Å, so the values are of a face that has rearranged, and may no longer end as it was cut."]}, "run_times": {"this_property": ["The learned potential PET-OMat, first guess at the structure, which DFT may not use (8 atoms): 13 s on 4 vCPUs (Intel Xeon).", "The learned potential PET-OMat, screening and relaxations of candidate slabs, 3 runs (at most 128 atoms): from 84 s (1 face) to 3.4 min (13 faces) on 16 vCPUs, summing to 6.6 min.", "r²SCAN single point, 11 runs: from 9 s (8 atoms, 54 k-points) to 1.9 min (40 atoms, 9 k-points, cell with vacuum) on 4 vCPUs, summing to 8.7 min.", "r²SCAN single point, 2 runs (8 k-points, cell with vacuum): 41 s (48 atoms) and 81 s (64 atoms) on 16 vCPUs (AMD EPYC).", "r²SCAN relaxation in a fixed cell (24 atoms, 9 k-points, cell with vacuum, 5 steps): 37 s on 4 vCPUs (AMD EPYC 9R45).", "r²SCAN relaxation in a fixed cell (40 atoms, 9 k-points, cell with vacuum, 6 steps): 5 s on one H100 GPU.", "r²SCAN relaxation in a fixed cell, 4 runs (cell with vacuum): from 13 s (24 atoms, 9 k-points, 4 steps) to 85 s (64 atoms, 6 k-points, 5 steps) on 16 vCPUs (AMD EPYC), summing to 2.8 min.", "r²SCAN single point with band energies (40 atoms, 9 k-points, bands at 13 k-points, cell with vacuum): 5 s on one H100 GPU.", "r²SCAN single point with band energies (8 atoms, 75 k-points, bands at 1 k-point): 5 s on 4 vCPUs (Intel Xeon 6975P-C).", "r²SCAN single point with band energies, 2 runs (cell with vacuum): 65 s (32 atoms, 16 k-points, bands at 28 k-points) and 2.8 min (64 atoms, 8 k-points, bands at 18 k-points) on 16 vCPUs (AMD EPYC).", "HSE06 single point with band energies (8 atoms, 75 k-points, bands at 2 k-points): 30 s on 16 vCPUs (AMD EPYC).", "HSE06 single point, 3 runs (cell with vacuum): from 2.7 min (24 atoms, 4 k-points) to 79 min (48 atoms, 3 k-points) on 16 vCPUs (AMD EPYC), summing to 86 min.", "Together these used 28 vCPU-hours and 10 s of an H100.", "These runs were for 3 cuts of its faces together."]}}